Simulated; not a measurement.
{"formula": "CuAu3In", "space_group": "Pmmn", "property": "Mössbauer parameters", "of": {"nucleus": "197Au"}, "method": {"name": "r²SCAN", "program": "dft", "known_error": "Those of linear gold(I) were 11 to 38% too small, and those of square-planar gold(III) up to 1.9 mm/s off, most of all where the measured one is near zero."}, "notes": ["Spin–orbit coupling is left out, which can move the gradients at and beside Au and In. In our tests it moved some heavy elements' by next to nothing, and Bi's in Bi₂Se₃ by over half."], "values": {"sites": {"Au1": {"isomer_shift_mm_per_s": null, "quadrupole_splitting_mm_per_s": 0.75, "Vzz_1e21_V_per_m2": 6.73, "asymmetry": 0.52, "Vzz_axis": "along b (towards a neighbouring Cu)"}, "Au2": {"isomer_shift_mm_per_s": null, "quadrupole_splitting_mm_per_s": -2.12, "Vzz_1e21_V_per_m2": -19.8, "asymmetry": 0.23, "Vzz_axis": "towards a neighbouring Au"}}}, "structure": {"origin_choice": 2, "cell": {"a": 4.198, "b": 5.518, "c": 7.929}, "sites": [["Cu", "2a", 0.25, 0.25, 0.1256], ["Au", "2b", 0.25, 0.75, 0.0672], ["Au", "4e", 0.25, 0.5004, 0.7421], ["In", "2b", 0.25, 0.75, 0.4358]], "relaxed_in": "r²SCAN", "starting_structure": "a calculated one from the Alexandria database"}, "ground_state": {"method": "r²SCAN", "program": "dft", "energy_above_hull_meV_per_atom": 52, "magnetic_order": "none"}, "notes_on_the_results": {"notes": ["The parameters are for atoms at rest. Velocities are for the γ ray of 77.3 keV. The splitting has the sign of eQVzz, for the ground level's tabulated quadrupole moment Q of +547 mb (Stone, IAEA, INDC(NDS)-0833, 2021). A site's number counts its element's sites in the structure's order.", "At Au1 the isomer shift comes out as +1.11 mm/s.", "At Au2 the isomer shift comes out as +1.67 mm/s.", "By Löwdin's projections in the DFT code, Au1's d orbitals hold 9.76 electrons, and dxy + dx²−y² − (dxz + dyz)/2 − dz² is −0.03, with z along the axis of Vzz; Au2's d orbitals hold 9.70 electrons, and dxy + dx²−y² − (dxz + dyz)/2 − dz² is +0.02, with z along the axis of Vzz. These counts move charge from anions to cations, so they compare only between sites with like neighbours, and to about 0.03 electron. A positive imbalance makes Vzz more positive, but uneven p orbitals, which aren't counted, often outweigh it.", "The isomer shift is against a source in Pt, from the density at the nucleus by a straight line that is fitted to the measured shifts of 12 sites. It misses those by nearly a fifth of their range, so the shift isn't given as a value.", "The remaining notes are on the crystal's structure and ground state.", "Another structure of this formula, one from Alexandria in space group P2_1/c, lies 22 meV per atom below the crystal."]}, "run_times": {"this_property": ["r²SCAN single point with electric field gradients (10 atoms, 2,156 k-points): 35 s on 16 vCPUs (Intel Xeon).", "r²SCAN single point with electric field gradients on a coarser k-mesh as a check (10 atoms, 1,056 k-points): 1.8 min on 4 vCPUs (Intel Xeon).", "r²SCAN single point (10 atoms, 490 k-points): 2.0 min on 4 vCPUs (Intel Xeon).", "Together these used 24 vCPU-minutes."]}}